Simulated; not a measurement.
{"formula": "Rb3Sc2PuS6", "space_group": "C2/m", "property": "refractive index and optical absorption", "method": {"name": "r²SCAN+rVV10 by independent particles, moved to HSE06's gap, without excitons, local fields, phonons or spin–orbit coupling", "program": "dft", "known_error": "We have no test on magnets, and in our tests on 54 other crystals with direct gaps over 1.2 eV, it missed the refractive index measured below the gap by 3% on average."}, "notes": ["Spin–orbit coupling, which is left out, splits a partly filled f shell, and may change the gap and this spectrum markedly.", "The onsets share the error of HSE06's gap. We have no test on such magnets, and in our tests on four magnetic dioxides of actinides HSE06 missed the measured gap by 0.3 eV on average.", "Coordinates of k are in the reciprocal axes of the conventional cell.", "The remaining notes are on the crystal's structure and ground state.", "A partly filled 5f shell has several states in r²SCAN, and a calculation can end in one that is up to 0.1 eV per atom above the lowest, with another gap and another ranking of the magnetic orders.", "r²SCAN puts the filled 5f levels of plutonium too high and the empty ones too low, so the real gap may be much wider than r²SCAN's.", "With spin–orbit coupling a gap in r²SCAN+rVV10 is usually too narrow, so it needn't be nearer the real one than the gap without.", "r²SCAN+rVV10 can choose the wrong magnetic order, or give one to a crystal that really has none."], "caution": "Some of these results are doubtful; see the notes after them.", "structure": {"cell": {"a": 6.813, "b": 11.86, "c": 7.898, "beta": 106.84}, "sites": [["Rb", "2a", 0, 0, 0], ["Rb", "4g", 0, 0.3366, 0], ["Sc", "4h", 0, 0.167, 0.5], ["Pu", "2d", 0, 0.5, 0.5], ["S", "4i", 0.2118, 0, 0.6868], ["S", "8j", 0.2376, 0.3243, 0.688]], "relaxed_in": "r²SCAN+rVV10", "starting_structure": "a calculated one from the Alexandria database"}, "values": {"refractive_index_at_long_wavelengths": 2.18, "electronic_permittivity": 4.74, "refractive_index_at_589_nm": 2.29, "refractive_index_at_589_nm_by_polarisation": {"nearly perpendicular to the ab plane": 2.14, "at 4° from a": 2.36, "along b": 2.36}, "birefringence_at_long_wavelengths": 0.162, "birefringence_at_589_nm": 0.225, "abbe_number": null, "onset_of_direct_absorption_at_1_per_μm_eV": 2.65, "onset_above_band_gap_eV": 0.49, "onset_of_direct_absorption_at_10_per_μm_eV": 3.51, "direct_absorption_at_589_nm_per_μm": 0, "efficiency_of_an_ideal_solar_cell_0.5_μm_thick_by_direct_absorption_percent": 7.4}, "ground_state": {"method": "r²SCAN+rVV10", "program": "dft", "energy_above_hull_meV_per_atom": 12, "magnetic_order": "ferromagnetic", "kind_of_order_is_decided_in_this_method": false}, "notes_on_the_results": {"notes": ["Every transition is moved up by 1.64 eV, which makes the least direct gap 2.58 eV, as in HSE06. The band gap in HSE06 is 2.16 eV, and without phonons nothing is absorbed between the two.", "The transition across r²SCAN+rVV10's least direct gap, at the zone-boundary point k = (0, 1, 0.5), is forbidden or nearly so: its Kane energy 2|p|²/m is under 0.01 eV. The first transition at that point whose mean Kane energy is 1 eV or more lies 2.60 eV higher.", "Some polarisation reaches 1 per μm at 2.64 eV, and at 2.94 eV all of them do, a spread of 0.30 eV. The first polarisation lies along b and the last nearly perpendicular to the ab plane, 90° apart.", "Up to 10 eV, the mean ε₂, smoothed by 0.1 eV, has peaks of 1.6 at 3.8 eV, 6.6 at 5.2 eV and 5.7 at 6.8 eV.", "The mean index rises by 0.1281 from 656 to 486 nm, for an Abbe number of 10.1, which doesn't count, since the crystal absorbs at or near those wavelengths.", "Sunlight (AM1.5G) offers 11.4 mA/cm² above the band gap of 2.16 eV, of which a film 500 nm thick on a mirror, with no reflection at its front, absorbs 4.4 by direct transitions. With only the radiative loss of a perfect absorber with that gap, a film's efficiency would be 7.4%. With so indirect a gap a real film also absorbs with a phonon's help, as silicon does, and could be far more efficient. That is as uncertain as the absorption near the edge.", "The shift exceeds the gap that it corrects, so the strength of the absorption near the edge is uncertain. Where that absorption is strong, the index is uncertain too, even at long wavelengths. In a magnet one shift for all transitions is crude, and those within an ion's own shell, which colour many such crystals, are missing. With Pu, spin–orbit coupling could lower the edge by anything from almost nothing to about 1.2 eV, and no value from this spectrum is corrected for that. If p, d or f levels of Pu form a band edge, spin–orbit coupling mixes them, which can brighten a weak or forbidden transition, though not one that parity forbids, and can shrink the spread between polarisations. r²SCAN+rVV10 misplaces the f levels of Pu, so the transitions from or to them are unreliable.", "The remaining notes are on the crystal's structure and ground state.", "The ground state's moments on plutonium are the spins alone, without the orbital moments that spin–orbit coupling brings. The real moments on plutonium, and their order, may be quite different, or they may vanish.", "The magnetic order is undecided, since the lowest states are too close to rank with confidence.", "The gap depends on the order: in r²SCAN+rVV10 and on the same k-points, another state, with opposed spins and no net moment, has a gap that is 0.06 eV wider."]}, "run_times": {"this_property": ["HSE06 single point with band energies, 2 runs (12 atoms, 3×3×3 k-mesh, bands at 7 k-points, spin-polarised): 6.2 to 27 min each on 16 vCPUs (Intel Xeon).", "PBEsol+U single point, 2 runs (12 atoms, 12 k-points, spin-polarised): 8 to 11 s each on 4 vCPUs (AMD EPYC).", "PBEsol+U search for the lowest filling of the orbitals (12 atoms, 12 k-points, spin-polarised, light settings): 2.0 min on 4 vCPUs (Intel Xeon).", "r²SCAN+rVV10 single point with independent-particle optics, 2 runs (12 atoms, 180 k-points, spin-polarised): 78 s (1 k-point for the optics, 41 empty bands) and 15 min (78 empty bands, k·p interpolation between the k-points) on 16 vCPUs (Intel Xeon).", "Together these used 13 vCPU-hours."]}}